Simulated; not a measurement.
{"formula": "Mg2HfTiN4", "space_group": "P2/m", "property": "dielectric response", "method": {"name": "r²SCAN perturbation theory, at 0 K", "program": "dft", "known_error": "In our tests against measurements, in r²SCAN, electronic permittivities over 5, in transition metals' compounds, were typically 16% too high (12 crystals)."}, "notes": ["In our tests on crystals that have gaps under 1.5 eV and no Pb or Bi, the electronic permittivity was up to 40% off.", "The indices and the reflectance, at normal incidence, hold well below the gap and above the vibrations, and the polarisability is by Clausius and Mossotti's relation. A single permittivity is a mean over directions, and the single index and the reflectance follow from the mean electronic permittivity. The principal indices are listed lowest first, and the birefringence is their spread.", "Tensors have x along a and y in the plane of a and b, and a Born tensor is that of the atom at its site's listed position, with a row for each direction of the field. An element's sites are numbered in the structure's order.", "The listed frequencies are harmonic, at Γ and transverse, with each degenerate set given once, and a negative one is imaginary. Stability away from Γ wasn't calculated.", "The values leave out spin–orbit coupling."], "caution": "Some of these results are doubtful; see the notes after them.", "values": {"static_permittivity": null, "electronic_permittivity": 8.73, "ionic_permittivity": null, "refractive_index": 2.95, "principal_refractive_indices": [2.546, 3.132, 3.145], "birefringence": 0.598, "reflectance_below_the_gap": 0.244, "electronic_polarisability_Å3_per_formula_unit": 14.5, "static_permittivity_tensor": null, "electronic_permittivity_tensor": [[9.81, 0, -0.04], [0, 9.89, 0], [-0.04, 0, 6.48]], "born_charges_e": [{"site": "Mg1", "mean": 2.43, "tensor": [[2.24, 0, 0.06], [0, 1.93, 0], [0.03, 0, 3.13]]}, {"site": "Mg2", "mean": 2.14, "tensor": [[1.52, 0, -0.11], [0, 1.84, 0], [-0.03, 0, 3.06]]}, {"site": "Hf", "mean": 5.18, "tensor": [[6.91, 0, 0.44], [0, 5.92, 0], [0.19, 0, 2.72]]}, {"site": "Ti", "mean": 5.64, "tensor": [[6.4, 0, -0.41], [0, 7.39, 0], [-0.24, 0, 3.14]]}, {"site": "N1", "mean": -3.77, "tensor": [[-4.44, 0, 0.19], [0, -3.87, 0], [0.2, 0, -2.99]]}, {"site": "N2", "mean": -3.93, "tensor": [[-4.1, 0, -0.18], [0, -4.66, 0], [-0.17, 0, -3.04]]}], "infrared_active_frequencies_cm-1": [-182, 67, 127, 160, 245, 258, 298, 308, 316, 360, 430, 454, 459, 488, 608], "permittivity_that_each_adds": null, "other_optical_frequencies_cm-1": [406, 410, 531, 533, 644, 711], "highest_polar_longitudinal_frequency_cm-1": 693}, "structure": {"cell": {"a": 5.363, "b": 3.103, "c": 5.36, "beta": 109.45}, "sites": [["Mg", "1a", 0, 0, 0], ["Mg", "1e", 0.5, 0.5, 0], ["Hf", "1f", 0, 0.5, 0.5], ["Ti", "1g", 0.5, 0, 0.5], ["N", "2m", 0.2532, 0, 0.7356], ["N", "2n", 0.2639, 0.5, 0.2685]], "relaxed_in": "r²SCAN", "starting_structure": "a calculated one from the Alexandria database"}, "ground_state": {"method": "r²SCAN", "program": "dft", "energy_above_hull_meV_per_atom": 30, "magnetic_order": "none"}, "notes_on_the_results": {"notes": ["The least direct gap is only 0.90 eV in r²SCAN, whose gaps are usually too narrow, so the electronic permittivity and the figures that grow with it may be too large. In our tests r²SCAN's ε∞ was 7% above measurement in GaAs, but 29% in Cu₂O, whose band edge has d states.", "The static permittivity is too unsure to count as a result. A vibration at Γ is imaginary, at 182i cm⁻¹, so in r²SCAN the crystal would distort, unless zero-point motion or heat holds it. The ions' response holds only at a minimum. Moving the atoms along the vibration at 182i cm⁻¹ would lower the space group to P2. From the electrons and the real vibrations alone, the static permittivity would be 35.7 along b, and from 27.0 to 359 in the plane of a and c, with a mean of 141. That leaves out a polar vibration that came out imaginary or at zero, so a real crystal's value may be far higher for a field along that vibration's dipole.", "The lowest optical vibration's kinetic energy is 64% Ti and 31% N, and the highest one's 100% N.", "By site, the lowest vibration's kinetic energy is 64% Ti and 30% N2.", "The structure's symmetry forbids piezoelectricity.", "The remaining notes are on the crystal's structure and ground state.", "At its size, the gap in r²SCAN is typically 20 to 40% too narrow, by our tests, and can be under half the real one."]}, "run_times": {"this_property": ["r²SCAN DFPT Γ-point phonons, permittivity and Born charges with their ground state (8 atoms, 250 k-points, further k-points of its own for the field's response): 44 s on 16 vCPUs (AMD EPYC)."]}}